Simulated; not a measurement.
{"formula": "NbS2", "space_group": "P6_3/mmc", "property": "magnetic ground state among collinear orders", "method": {"name": "r²SCAN+rVV10", "program": "dft", "known_error": "On metals with no moment on V to Ni or in an f shell in our tests, it told rightly whether a magnet has a net moment or is an antiferromagnet in 4 of 7, gave moments to 7 of 18 that have no magnetic order, and made weak magnets' moments several times too large. Its competing phases and elements may have used any of our builds. Put on one zero, their energies agreed within 0.13 meV per atom in nine of ten, but about one magnetic run in fifty ended in another state."}, "notes": ["The moments are spins alone, and a site's is that within a sphere whose radius is about 0.4 of its atom's shortest bond.", "A label such as Nb2 counts that element's sites, in the structure's order.", "A crystal with this formula and space group has been made, but this one began from another, predicted structure, and needn't have the same arrangement of atoms.", "r²SCAN+rVV10 can give a metal moments that are too large, or that the real one lacks, and can choose the wrong order."], "caution": "Some of these results are doubtful; see the notes after them.", "structure": {"cell": {"a": 3.358, "c": 23.802}, "sites": [["Nb", "2a", 0, 0, 0], ["Nb", "2b", 0, 0, 0.25], ["S", "4f", "1/3", "2/3", 0.0644], ["S", "4f", "1/3", "2/3", 0.6849]], "relaxed_in": "r²SCAN+rVV10", "starting_structure": "a guess, made by putting other elements into a known structure and scaling its cell"}, "values": {"magnetic_order": "antiferromagnetic", "kind_of_order_is_decided_in_this_method": true, "net_moment_μB_per_formula_unit": 0.0, "site_moments_μB": {"Nb2": [0.37, -0.37, 0.16, -0.16]}, "list_of_orders": [{"order": "the ground state's order (spins opposed in 1/3 of the Nb2–Nb2 pairs at 3.36 Å and none at 11.90 Å)", "energy_meV_per_magnetic_atom": -11.9}, {"order": "parallel spins", "energy_meV_per_magnetic_atom": 0}, {"order": "spins opposed in none of the Nb2–Nb2 pairs at 3.36 Å and half at 11.90 Å", "energy_meV_per_magnetic_atom": 1.7}, {"order": "spins opposed in none of the Nb2–Nb2 pairs at 3.36 Å and all at 11.90 Å", "energy_meV_per_magnetic_atom": 2.2}]}, "ground_state": {"method": "r²SCAN+rVV10", "program": "dft", "energy_above_hull_meV_per_atom": 17}, "notes_on_the_results": {"notes": ["By their coarse meshes of k-points, the list's energies can be several meV off.", "The crystal lies 17 meV per atom above another structure of this formula, one from the Materials Project in space group P6_3/mmc too but with its atoms arranged differently.", "Spins are parallel out to 3.36 Å, and opposed in all of the Nb2–Nb2 pairs at 5.82 Å and in 2/3 at 6.72 Å. That leaves out the Nb atoms with smaller moments. The spins form (100) layers 2.9 Å apart, two up and two down.", "This is the lowest state found from 11 collinear starts. The list's distances and energies, per magnetic atom, are from rougher runs with fewer k-points, on the structure relaxed from parallel spins. With the two compared states relaxed and with the full k-points, this state lies 14.0 meV per magnetic atom below parallel spins. The list leaves out the state without moments, which lies at +48. The atoms that count as magnetic here are 1/4 of the Nb.", "In its magnetic order, a distortion shifts atoms by up to 0.01 Å, which is averaged out in the structure that is given."]}}